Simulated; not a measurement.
{"formula": "BaRh2P2", "space_group": "I4/mmm", "property": "optical response and colour of a metal", "method": {"name": "r²SCAN", "program": "dft", "known_error": "In our tests on 21 metals, its reflectance near 633 nm missed the measured one by 4 percentage points in the median, but by 19 to 28 in copper, TiN and AuAl₂, and in an earlier test by 38 in VN."}, "notes": ["The spectrum is that of independent particles, without local fields or spin–orbit coupling. The free electrons' damping isn't calculated, but taken as 0.1 eV. The transitions between bands are smeared by 0.1 eV, and their lifetimes, which would smooth peaks and dips, are left out.", "A reflectance is a flat surface's at normal incidence, and the colour is that of its mirror reflection in daylight. They and ε are means over polarisations. The film is free-standing and has that mean ε, and the sunlight is AM1.5G. The sphere is far smaller than the wavelength, and a value for a range is a mean over photon energy. The dip is the lowest clear local minimum from 390 to 750 nm, and its place is only rough.", "The lowest plasmon is taken as the first energy at which ε₁ rises through zero with an ε₂ under 2, or under 5 if that zero is sharp. The strongest peak of energy loss can lie far higher. Over 8 eV ε₁ often grazes zero, so the plasmon can be many eV wide, and another zero could have counted. Its energy hasn't been tested against measurement."], "structure": {"cell": {"a": 3.937, "c": 12.796}, "sites": [["Ba", "2a", 0, 0, 0], ["Rh", "4d", 0, 0.5, 0.25], ["P", "4e", 0, 0, 0.3496]], "relaxed_in": "r²SCAN", "starting_structure": "a calculated one from the Materials Project"}, "values": {"unscreened_plasma_energy_of_free_electrons_eV": 4.21, "least_unscreened_plasma_energy_over_polarisations_eV": 3.66, "polarisation_of_plasmon_and_onset": "across c", "lowest_plasmon_eV": 11.36, "interband_onset_eV": null, "reflectance_percent": {"450 nm": 33, "550 nm": 33, "633 nm": 39, "650 nm": 40}, "permittivity_at_633_nm": {"ε1": 2.6, "ε2": 9.2}, "dip_in_reflectance": {"wavelength_nm": 560, "reflectance_percent": 33}, "interband_ε2": {"0.5 eV": 21, "0.75 eV": 14, "1 eV": 15, "1.25 eV": 16, "1.5 eV": 12, "2 eV": 9.0, "3 eV": 9.6, "5 eV": 6.6}, "colour_CIELAB": {"L*": 66, "a*": 2, "b*": 1, "C*": 2}, "sunlight_absorbed_by_an_opaque_piece_percent": 53, "daylight_through_a_10_nm_film_percent": 42, "width_of_hyperbolic_range_eV": 0.0, "absorption_of_a_small_sphere_in_water_um2_per_um3": {"400 to 700 nm": 17, "700 to 1350 nm": 9.9}, "mean_interband_ε2_from_800_to_2500_nm": 15}, "ground_state": {"method": "r²SCAN", "program": "dft", "energy_above_hull_meV_per_atom": 0, "magnetic_order": "none"}, "notes_on_the_results": {"notes": ["The free electrons' plasma energy is 4.21 eV (4.5 across c and 3.7 along c). The plasmon is given for light polarised across c, where the crystal conducts best. That polarisation's ε₁ first rises through zero at 1.55 eV, but with an ε₂ of 12 that is too damped to count as a plasmon. The lowest zero that is sharp, or has little loss, is the plasmon at 11.36 eV.", "Up to 8 eV, the mean ε₂ of the transitions between bands has local peaks of 18 at 1.1 eV and 11 at 3.3 eV. For light polarised across c, the ε₂ of the transitions between bands is already over 1 at 0.3 eV, the lowest energy that is looked at, so no onset is given. A clear window, in which it stays under 1 just above the plasmon, is looked for only where the plasmon lies under 5 eV.", "At 633 nm, by axis, ε is 4.6 + 11i across c and −1.4 + 5.3i along c.", "Between 0.5 and 5 eV, a small sphere of it in water absorbs with its most prominent peak at 1.98 eV, where its cross-section for each volume is 20 μm² per μm³ and ε is −1.1 + 5.1i for the polarisation that absorbs most. By 5 eV that cross-section has risen further, to 66. The sphere's plasmon needs ε₁ near −3.5 and a small ε₂.", "From 3.64 eV to 5.68 eV, ε₁ is negative for one polarisation and positive for another, and that is the widest of several such stretches. But to count as hyperbolic it has to be larger in size than ε₂ in both, and no such range is 0.05 eV wide. Within that stretch it comes nearest at 4.20 eV, where ε is −3.9 + 8.3i across c and 7.0 + 4.4i along c."]}, "run_times": {"this_property": ["r²SCAN single point with independent-particle optics (5 atoms, 576 k-points, 45 empty bands): 5.2 min on 4 vCPUs (Intel Xeon)."]}}